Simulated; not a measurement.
{"formula": "MgHf2Co3", "space_group": "P4/mmm", "property": "magnetic moments under pressure", "method": {"name": "r²SCAN, from cells of slightly less and more volume with the shape and atoms relaxed, at 0 K", "program": "dft", "known_error": "In our tests of r²SCAN on three strongly magnetic metals, the net moment's fall with pressure was within 12% of the measured one in two of them, but three times too small in YFe₂, and in 29 crystals whose d ln m/d ln V was 1 or more, another meta-GGA found no magnetic order in half, and typically differed by a factor of two in the rest."}, "notes": ["The values leave out spin–orbit coupling.", "The remaining notes are on the crystal's structure and ground state.", "r²SCAN puts the magnetic metals Cr, Fe and Co too low in energy beside many of their compounds, so one that has been made can seem unstable, most of all where that element is among its competing phases.", "r²SCAN can give a metal moments that are too large, or that the real one lacks, and can choose the wrong order."], "structure": {"cell": {"a": 3.154, "c": 9.293}, "sites": [["Mg", "1a", 0, 0, 0], ["Hf", "2g", 0, 0, 0.3265], ["Co", "1d", 0.5, 0.5, 0.5], ["Co", "2h", 0.5, 0.5, 0.1739]], "relaxed_in": "r²SCAN", "starting_structure": "a calculated one from the Alexandria database"}, "values": {"log_moment_slope_with_log_volume": 1.24, "hydrostatic_bulk_modulus_GPa": 112}, "ground_state": {"method": "r²SCAN", "program": "dft", "energy_above_hull_meV_per_atom": 52, "magnetic_order": "antiferromagnetic"}, "notes_on_the_results": {"notes": ["With 2% less and more volume (steps of 0.02 in ln V), and the shape and atoms relaxed, in the same magnetic order, the pressure changes by +2.34 and −2.14 GPa, which is a bulk modulus of 112 GPa. Each 1% of volume changes a by 0.33% and c by 0.34%.", "The integral of the spin density's size, which is 0.81 μB per atom, changes by −2.55% when squeezed and by +2.41% when stretched, so d ln m/d ln V is 1.24."]}, "run_times": {"this_property": ["r²SCAN relaxation in a fixed cell, 5 runs (12 atoms, 484 k-points, spin-polarised): from 21 s (1 step) to 57 s (4 steps) on 16 vCPUs (AMD EPYC), summing to 3.3 min."]}}